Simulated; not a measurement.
{"formula": "Ca2Ag6Sn", "space_group": "C2/m", "property": "electric field gradients and quadrupole couplings", "method": {"name": "r²SCAN", "program": "dft", "known_error": "In our tests on 74 crystals, 83 quadrupole couplings of various elements lay typically 10% from the measured ones, and within 25% four times in five, though small ones can be far off."}, "notes": ["The gradients are for atoms at rest. Vzz is the tensor's principal value of largest size. A coupling is the size of eQVzz/h, for the isotope's tabulated quadrupole moment Q (Stone, IAEA, INDC(NDS)-0833, 2021). A site's number counts its element's sites in the structure's order.", "Spin–orbit coupling is left out, which can move the gradients at and beside Sn. In our tests it moved some heavy elements' by next to nothing, and Bi's in Bi₂Se₃ by over half."], "caution": "Some of these results are doubtful; see the notes after them.", "values": {"sites": {"Ca": {"Vzz_1e21_V_per_m2": 0.44, "asymmetry": 0.35, "Vzz_axis": "at 68° to its shortest bond (to Ag)", "isotope": "43Ca", "quadrupole_coupling_size_MHz": 0.435, "highest_NQR_line_MHz": 0.092}, "Ag1": {"Vzz_1e21_V_per_m2": 7.63, "asymmetry": 0.61}, "Ag2": {"Vzz_1e21_V_per_m2": 7.38, "asymmetry": 0.55}, "Sn": {"Vzz_1e21_V_per_m2": 6.43, "asymmetry": 0.67}}}, "structure": {"cell": {"a": 10.046, "b": 5.824, "c": 6.849, "beta": 103.12}, "sites": [["Ca", "4i", 0.3508, 0, 0.1367], ["Ag", "4i", 0.1223, 0, 0.6772], ["Ag", "8j", 0.1332, 0.2632, 0.3412], ["Sn", "2a", 0, 0, 0]], "relaxed_in": "r²SCAN", "starting_structure": "a calculated one from the Alexandria database"}, "ground_state": {"method": "r²SCAN", "program": "dft", "energy_above_hull_meV_per_atom": 53, "magnetic_order": "none"}, "notes_on_the_results": {"notes": ["At Ca, a coarser mesh of k-points changes the gradient by 7%.", "At Ag1, Ag2 and Sn, a coarser mesh of k-points may change the gradient by up to a quarter, or by 0.04 × 10²¹ V/m² where it is small."]}, "run_times": {"this_property": ["r²SCAN single point with electric field gradients, 2 runs (9 atoms): 29 s (968 k-points) and 39 s (2,112 k-points) on 16 vCPUs (AMD EPYC)."]}}